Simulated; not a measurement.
{"formula": "CaYAgSe2S", "space_group": "Cmcm", "property": "refractive index and optical absorption", "method": {"name": "r²SCAN by independent particles, moved to HSE06's gap, without excitons, local fields, phonons or spin–orbit coupling", "program": "dft", "known_error": "In our tests on 54 crystals with direct gaps over 1.2 eV, it missed the refractive index measured below the gap by 3% on average, while Abbe numbers were about a quarter too high, and absorption near the edge was often only half the measured."}, "notes": ["The onsets share the error of HSE06's gap. In our tests on 80 compounds of Cu or Ag, HSE06 missed the measured gap by 0.35 eV on average, and was usually too narrow.", "Coordinates of k are in the reciprocal axes of the conventional cell.", "The remaining notes are on the crystal's structure and ground state.", "r²SCAN puts Cu's and Ag's filled d levels too high, so such a compound's gap is typically 0.6 to 1.1 eV too narrow, and can close."], "values": {"refractive_index_at_long_wavelengths": 2.59, "electronic_permittivity": 6.7, "refractive_index_at_589_nm": 2.8, "refractive_index_at_589_nm_by_polarisation": {"along a": 2.82, "along b": 2.82, "along c": 2.74}, "birefringence_at_long_wavelengths": 0.057, "birefringence_at_589_nm": 0.079, "abbe_number": null, "onset_of_direct_absorption_at_1_per_μm_eV": 2.7, "onset_above_band_gap_eV": 0.48, "onset_of_direct_absorption_at_10_per_μm_eV": 3.36, "direct_absorption_at_589_nm_per_μm": 0, "efficiency_of_an_ideal_solar_cell_0.5_μm_thick_by_direct_absorption_percent": 7.3}, "structure": {"cell": {"a": 4.064, "b": 13.317, "c": 10.394}, "sites": [["Ag", "4c", 0, 0.4796, 0.25], ["Ca", "4c", 0, 0.7457, 0.25], ["Y", "4a", 0, 0, 0], ["Se", "8f", 0, 0.3535, 0.06], ["S", "4c", 0, 0.0934, 0.25]], "relaxed_in": "r²SCAN", "starting_structure": "a calculated one from the Open Quantum Materials Database"}, "ground_state": {"method": "r²SCAN", "program": "dft", "energy_above_hull_meV_per_atom": 73, "magnetic_order": "none"}, "notes_on_the_results": {"notes": ["Every transition is moved up by 0.48 eV, which makes the least direct gap 2.60 eV, as in HSE06. The band gap in HSE06 is 2.22 eV, and without phonons nothing is absorbed between the two.", "The transition across r²SCAN's least direct gap, at a point near k = (0, 0.33, 0), is weak: its Kane energy 2|p|²/m is 0.13 eV, as a mean over polarisations (0.00 along a, 0.00 along b and 0.39 along c). The first transition at that point whose mean Kane energy is 1 eV or more lies 0.68 eV higher.", "Some polarisation reaches 1 per μm at 2.62 eV, and at 2.80 eV all of them do, a spread of 0.19 eV. By axis, it is first reached at 2.70 eV along a, 2.80 eV along b and 2.62 eV along c. In between, the strongest absorption falls back to 1.5 per μm, at 2.70 eV.", "Up to 10 eV, the mean ε₂, smoothed by 0.1 eV, has a peak of 11 at 4.9 eV.", "The mean index rises by 0.2141 from 656 to 486 nm, for an Abbe number of 8.4, which doesn't count, since the crystal absorbs at or near those wavelengths.", "Sunlight (AM1.5G) offers 10.2 mA/cm² above the band gap of 2.22 eV, of which a film 500 nm thick on a mirror, with no reflection at its front, absorbs 4.2 by direct transitions. With only the radiative loss of a perfect absorber with that gap, a film's efficiency would be 7.3%. With so indirect a gap a real film also absorbs with a phonon's help, as silicon does, and could be far more efficient."]}, "run_times": {"this_property": ["HSE06 single point with band energies (12 atoms, 48 k-points, bands at 1 k-point): 23 s on 16 vCPUs (AMD EPYC).", "r²SCAN single point with independent-particle optics (12 atoms, 81 k-points, 151 bands, k·p interpolation between the k-points): 77 s on 4 vCPUs (AMD EPYC).", "r²SCAN single point with independent-particle optics (12 atoms, 81 k-points, 1 k-point for the optics, 41 empty bands): 20 s on 4 vCPUs (AMD EPYC).", "Together these used 13 vCPU-minutes."]}}